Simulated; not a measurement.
{"material": "amorphous Ta₀.₇Sm₀.₃O₂.₂ on 4H-SiC", "family": "amorphous insulators on GaN and silicon carbide", "design": {"channel": "4H-SiC", "host": "Ta", "guest": "Sm", "share": 0.3, "nitrogen": 0}, "what": "one cell of amorphous Ta₀.₇Sm₀.₃O₂.₂", "formula": "Sm9Ta21O66", "method": "Quenched from the melt with the learned potential PET-MAD, which also gave the vibrations, and relaxed with its cell in r²SCAN (our DFT code). The gap with vibrations is from one snapshot, so its difference from the gap at rest is noisy. A gap is at Γ. It passes over one filled level for every 20 anions, and up to as many empty ones that are spread over fewer than ten atoms. The optical permittivity is from r²SCAN in VASP.", "check_against_measurements": {"summary": "Barriers for holes were compared with 18 photoemission values from three groups, mostly of simple oxides on GaN. A change of insulator within one group's values was 0.63 eV off, against 1.03 eV for predicting no change, but among the metal oxides alone it was hardly better than predicting no change. Barriers for electrons failed the same check (1.6 eV off, no better than no change), and oxynitrides, the interface's own dipole and the other properties are unchecked.", "properties": {"barrier for holes": {"bar": "missed, with an error in a change of 0.63 eV, where 0.5 was allowed and predicting no change gives 1.03", "least_change_taken_as_resolved": "0.65 eV"}}, "failed": {"barrier for electrons": "an error in a change of 1.63 eV, against a bar of 0.50 and 1.60 for predicting no change"}}, "known_limit": "Against 12 measured cases on GaN and SiC, ten of this method's conduction edges were within about 0.8 eV, as often high as low. MgO's was about 3 eV too low, and that of an oxide of Al and Ti 1.5 eV too high. So a change in the barrier for electrons between insulators was no better than predicting none. Where our DFT code holds a lanthanide's 4f shell in the core, it uses pslibrary's PAW files with an added f projector. That projector was set by agreement with VASP, so a repeat in VASP isn't wholly independent.", "caveats": ["The learned potential treated Sm as Y. DFT has Sm with its 4f shell in the core, so the edges leave out any 4f levels.", "By our own rule, a cell is partly crystallised if its cations' strongest Bragg peak is over half a perfect crystal's. Glassy ones have 0.15 to 0.4 of it, and some lie between.", "The hybrid's gaps of these glasses can miss those of real films by about 2 eV either way. Silica's is 9.9 eV against a measured 8.9 (Afanas'ev and Stesmans, 2000), and MgO's barriers on GaN are 2.3 eV for holes and 0.1 for electrons, against a measured 1.2 and 2.8 (Supardan and colleagues, 2019)."], "quench_ps": 13.8, "partly_crystallised": false, "density_g_cm3": 7.697, "optical_permittivity_zz": 4.186, "gap_ev": {"r2scan": 4.068, "hse06": 5.14, "dielectric_dependent_pbe0": 5.804, "dielectric_dependent_pbe0_with_vibrations": 5.745}, "cations": {"Sm": {"anions_around": 7.444, "median_bond_angstrom": 2.409}, "Ta": {"anions_around": 5.619, "median_bond_angstrom": 1.969}}, "largest_force_left_ev_angstrom": 0.048, "structure_from_learned_potential": {"lattice_angstrom": [[10.926, 0.0, 0.0], [0.0, 10.926, 0.0], [0.0, 0.0, 10.926]], "sites_fractional": [["Sm", 0.58, 0.0873, 0.9404], ["O", 0.979, 0.4986, 0.3426], ["O", 0.7581, 0.5583, 0.8562], ["O", 0.8536, 0.3815, 0.5541], ["Ta", 0.715, 0.3253, 0.4549], ["Ta", 0.5955, 0.6154, 0.5413], ["Ta", 0.9152, 0.3455, 0.7335], ["Ta", 0.4814, 0.9003, 0.3741], ["O", 0.1653, 0.5913, 0.883], ["O", 0.6667, 0.4131, 0.0563], ["O", 0.7575, 0.3214, 0.7987], ["Ta", 0.4233, 0.178, 0.1818], ["O", 0.2228, 0.2768, 0.7053], ["O", 0.4772, 0.0241, 0.5494], ["O", 0.3513, 0.5729, 0.0901], ["Ta", 0.1313, 0.2893, 0.0371], ["Ta", 0.4068, 0.5222, 0.2576], ["O", 0.5271, 0.2942, 0.8869], ["Sm", 0.9627, 0.5641, 0.9374], ["O", 0.9912, 0.3505, 0.896], ["O", 0.1123, 0.4357, 0.5445], ["O", 0.5536, 0.2464, 0.4185], ["O", 0.6499, 0.9748, 0.4116], ["O", 0.6213, 0.4416, 0.551], ["O", 0.2294, 0.9033, 0.8711], ["Sm", 0.7869, 0.2791, 0.1549], ["O", 0.6225, 0.0474, 0.7575], ["O", 0.575, 0.7613, 0.4405], ["Ta", 0.6531, 0.0363, 0.5939], ["Sm", 0.1436, 0.8692, 0.4788], ["Sm", 0.3733, 0.86, 0.0291], ["O", 0.7598, 0.6352, 0.5124], ["O", 0.1062, 0.4475, 0.1072], ["O", 0.0666, 0.7388, 0.3299], ["Sm", 0.2922, 0.5143, 0.5671], ["Sm", 0.9484, 0.5628, 0.5307], ["O", 0.5873, 0.1917, 0.1384], ["Ta", 0.136, 0.2628, 0.5304], ["O", 0.2047, 0.8489, 0.13], ["O", 0.2745, 0.3644, 0.9384], ["Ta", 0.9436, 0.078, 0.9684], ["O", 0.7689, 0.9061, 0.6127], ["O", 0.9736, 0.9333, 0.0438], ["O", 0.5263, 0.5605, 0.9067], ["O", 0.5587, 0.8572, 0.9301], ["O", 0.3699, 0.4746, 0.7515], ["Ta", 0.6458, 0.429, 0.8939], ["O", 0.1073, 0.1456, 0.9265], ["O", 0.5809, 0.6768, 0.6999], ["O", 0.4736, 0.8575, 0.2139], ["O", 0.8044, 0.6868, 0.2753], ["O", 0.3326, 0.85, 0.4354], ["Ta", 0.6478, 0.7202, 0.8746], ["O", 0.725, 0.4174, 0.306], ["Ta", 0.9181, 0.8612, 0.7095], ["Ta", 0.4116, 0.1831, 0.4948], ["O", 0.7807, 0.1267, 0.9941], ["O", 0.9812, 0.2029, 0.1085], ["O", 0.1039, 0.897, 0.679], ["O", 0.9527, 0.7671, 0.5636], ["O", 0.0189, 0.6869, 0.1083], ["O", 0.8853, 0.939, 0.2652], ["O", 0.8184, 0.1955, 0.3372], ["O", 0.412, 0.0578, 0.0592], ["O", 0.4062, 0.0835, 0.3255], ["Ta", 0.7329, 0.577, 0.176], ["O", 0.9364, 0.0177, 0.8024], ["Ta", 0.1824, 0.7566, 0.7914], ["Sm", 0.1794, 0.0683, 0.7559], ["Ta", 0.9534, 0.0777, 0.3524], ["O", 0.957, 0.5099, 0.7273], ["Ta", 0.0772, 0.5708, 0.2348], ["O", 0.7847, 0.8027, 0.8169], ["O", 0.8702, 0.4872, 0.112], ["O", 0.1058, 0.9841, 0.3028], ["Ta", 0.3711, 0.282, 0.7913], ["O", 0.4197, 0.3589, 0.2264], ["O", 0.2469, 0.2211, 0.1383], ["Ta", 0.0501, 0.8525, 0.1875], ["O", 0.3638, 0.1185, 0.8309], ["O", 0.0047, 0.7468, 0.8225], ["O", 0.9555, 0.003, 0.4989], ["O", 0.217, 0.6932, 0.6317], ["O", 0.2354, 0.5562, 0.3093], ["O", 0.3483, 0.7131, 0.8683], ["Sm", 0.7879, 0.8262, 0.4173], ["O", 0.7331, 0.181, 0.5674], ["O", 0.5597, 0.5869, 0.2243], ["Ta", 0.3353, 0.545, 0.9164], ["O", 0.0109, 0.2181, 0.6557], ["O", 0.706, 0.684, 0.0403], ["O", 0.4418, 0.5582, 0.4385], ["O", 0.2357, 0.1052, 0.5455], ["O", 0.0627, 0.2185, 0.3838], ["O", 0.2992, 0.3195, 0.4656], ["O", 0.4618, 0.2557, 0.6421]]}, "structure_after_r2scan": {"lattice_angstrom": [[11.131, 0.092, -0.13], [0.092, 10.995, -0.115], [-0.13, -0.115, 10.948]], "sites_fractional": [["Sm", 0.5783, 0.0785, 0.9456], ["O", 0.9951, 0.4884, 0.3315], ["O", 0.7516, 0.5587, 0.8533], ["O", 0.8526, 0.3772, 0.5516], ["Ta", 0.7104, 0.3234, 0.4568], ["Ta", 0.5966, 0.6171, 0.5409], ["Ta", 0.916, 0.3451, 0.7283], ["Ta", 0.4823, 0.9014, 0.3796], ["O", 0.168, 0.5953, 0.882], ["O", 0.6604, 0.4161, 0.0548], ["O", 0.768, 0.3251, 0.8059], ["Ta", 0.4197, 0.1791, 0.1825], ["O", 0.2266, 0.2773, 0.7021], ["O", 0.4772, 0.0263, 0.5486], ["O", 0.356, 0.5835, 0.0876], ["Ta", 0.1322, 0.2958, 0.03], ["Ta", 0.4124, 0.5271, 0.2538], ["O", 0.5312, 0.2964, 0.8788], ["Sm", 0.961, 0.5651, 0.937], ["O", 0.0036, 0.3521, 0.8878], ["O", 0.1139, 0.431, 0.5442], ["O", 0.5517, 0.2444, 0.4233], ["O", 0.6468, 0.9784, 0.4146], ["O", 0.6217, 0.4431, 0.5528], ["O", 0.226, 0.8993, 0.8749], ["Sm", 0.787, 0.2799, 0.1551], ["O", 0.6169, 0.0533, 0.7547], ["O", 0.5759, 0.763, 0.4427], ["Ta", 0.6536, 0.0426, 0.5943], ["Sm", 0.1481, 0.8676, 0.4816], ["Sm", 0.3712, 0.8498, 0.0344], ["O", 0.7566, 0.6354, 0.5192], ["O", 0.1052, 0.4566, 0.0978], ["O", 0.0652, 0.7363, 0.3323], ["Sm", 0.2967, 0.5105, 0.5625], ["Sm", 0.9477, 0.5605, 0.5204], ["O", 0.5789, 0.195, 0.1378], ["Ta", 0.1368, 0.2588, 0.5287], ["O", 0.2006, 0.8399, 0.1375], ["O", 0.277, 0.3681, 0.9368], ["Ta", 0.947, 0.0825, 0.9702], ["O", 0.7687, 0.9146, 0.6191], ["O", 0.9814, 0.9404, 0.0459], ["O", 0.5278, 0.5641, 0.9057], ["O", 0.5591, 0.8532, 0.9295], ["O", 0.3715, 0.4725, 0.7541], ["Ta", 0.6443, 0.4287, 0.8916], ["O", 0.1086, 0.1461, 0.9288], ["O", 0.578, 0.6781, 0.6997], ["O", 0.4751, 0.8554, 0.2197], ["O", 0.8096, 0.6726, 0.2832], ["O", 0.3389, 0.8499, 0.4391], ["Ta", 0.6496, 0.7176, 0.8719], ["O", 0.7251, 0.4153, 0.3128], ["Ta", 0.915, 0.8606, 0.7141], ["Ta", 0.411, 0.1827, 0.4945], ["O", 0.7848, 0.1224, 0.9976], ["O", 0.9851, 0.2149, 0.101], ["O", 0.098, 0.8931, 0.6827], ["O", 0.9462, 0.7676, 0.5676], ["O", 0.0121, 0.6875, 0.1124], ["O", 0.8841, 0.9352, 0.2632], ["O", 0.8131, 0.1899, 0.3414], ["O", 0.408, 0.0534, 0.0655], ["O", 0.4064, 0.0847, 0.3241], ["Ta", 0.7328, 0.577, 0.1717], ["O", 0.9365, 0.0179, 0.8049], ["Ta", 0.1783, 0.7558, 0.7901], ["Sm", 0.1796, 0.0683, 0.756], ["Ta", 0.9477, 0.0742, 0.3557], ["O", 0.9517, 0.5084, 0.7232], ["Ta", 0.0853, 0.5739, 0.2349], ["O", 0.7836, 0.7981, 0.8147], ["O", 0.8632, 0.4815, 0.1086], ["O", 0.0993, 0.9822, 0.3056], ["Ta", 0.3709, 0.283, 0.7941], ["O", 0.4204, 0.3643, 0.227], ["O", 0.2492, 0.2298, 0.1333], ["Ta", 0.0472, 0.8516, 0.1878], ["O", 0.3668, 0.1218, 0.8363], ["O", 0.0051, 0.7486, 0.8247], ["O", 0.9488, 0.0017, 0.5005], ["O", 0.2112, 0.6921, 0.6292], ["O", 0.2428, 0.5595, 0.3067], ["O", 0.3471, 0.7111, 0.8586], ["Sm", 0.7889, 0.8265, 0.4192], ["O", 0.7338, 0.1847, 0.5745], ["O", 0.5648, 0.584, 0.2225], ["Ta", 0.3367, 0.5489, 0.9135], ["O", 0.016, 0.218, 0.6535], ["O", 0.7102, 0.6873, 0.0423], ["O", 0.4472, 0.5596, 0.4339], ["O", 0.2359, 0.1025, 0.5422], ["O", 0.0548, 0.2125, 0.3861], ["O", 0.294, 0.3112, 0.4582], ["O", 0.4562, 0.2594, 0.6417]]}, "run_times": ["r²SCAN and HSE06 on the channel's crystal in our DFT code (8 atoms): 8 s on 16 vCPUs (Intel Xeon).", "melt, quench and vibrations of the glass with PET-MAD, 6 runs (96 atoms): 1,750 to 2,171 s each on 4 vCPUs (AMD EPYC).", "r²SCAN relaxation of the glass in our DFT code, 6 runs (96 atoms): 201 to 700 s each on 16 vCPUs (AMD EPYC, Intel Xeon).", "levels of the glass in our DFT code, once with HSE06 and twice with dielectric-dependent PBE0, 6 runs (96 atoms): 224 to 387 s each on 16 vCPUs (AMD EPYC).", "melt and quench of the insulator on the channel with PET-MAD, 10 runs (276 atoms): 1,182 to 1,831 s each on 16 vCPUs (AMD EPYC).", "r²SCAN relaxation of the stack in our DFT code, 10 runs (372 atoms): 240 to 470 s each on 16 vCPUs (AMD EPYC, Intel Xeon)."]}